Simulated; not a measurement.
{"formula": "K2MnGeSe4", "space_group": "I-42m", "property": "effective masses", "method": {"name": "r²SCAN+rVV10 without spin–orbit coupling or phonons, as the bare bands' conductivity masses, averaged over each edge's carriers at 300 K", "program": "The DFT code and BoltzTraP2 26.3.1", "known_error": "We have no test on magnets or on bands as narrow as its holes', whose masses depend strongly on the functional, and whose real carriers often hop as small polarons."}, "notes": ["A carrier's mass is the harmonic mean over directions.", "The distance to the next band is the least at one k-point, among the states within 0.1 eV of the edge.", "The masses are averaged over magnetic domains.", "The moments are held in their order, which a real crystal may have lost at 300 K. Another order, even of nearly the same energy, can halve or double a heavy mass.", "The remaining notes are on the crystal's structure and ground state.", "Without a U, the gap in r²SCAN+rVV10 of a compound with moments on an open d shell can be several times too narrow.", "r²SCAN+rVV10 can choose the wrong magnetic order, or give one to a crystal that really has none."], "structure": {"cell": {"a": 7.953, "c": 6.614}, "sites": [["K", "4c", 0, 0.5, 0], ["Mn", "2a", 0, 0, 0], ["Ge", "2b", 0, 0, 0.5], ["Se", "8i", 0.1639, 0.1639, 0.2722]], "relaxed_in": "r²SCAN+rVV10", "starting_structure": "a calculated one from the Alexandria database"}, "values": {"electron_mass_mₑ": 0.72, "electron_masses_by_direction_mₑ": {"in the ab plane": 0.67, "along c": 0.83}, "electron_density_of_states_mass_mₑ": 0.67, "effective_density_of_conduction_states_at_300_K_per_cm3": 1.4e+19, "distance_to_the_next_conduction_band_of_its_spin_eV": 0.48, "hole_mass_mₑ": 3.7, "hole_masses_by_direction_mₑ": {"in the ab plane": 5.3, "along c": 2.3}, "hole_density_of_states_mass_mₑ": 6.5, "effective_density_of_valence_states_at_300_K_per_cm3": 4.1e+20, "distance_to_the_next_valence_band_of_its_spin_eV": 0.0}, "ground_state": {"method": "r²SCAN+rVV10", "program": "dft", "energy_above_hull_meV_per_atom": 0, "magnetic_order": "antiferromagnetic"}, "notes_on_the_results": {"notes": ["The magnetic cell is twice as large as the crystal's primitive cell. That folds the bands, so the next band can be the same one, brought from another wavevector."]}, "run_times": {"this_property": ["r²SCAN+rVV10 single point with band energies, 7 runs (16 atoms, 108 k-points, spin-polarised): from 16 s (bands at 1 k-point) to 5.0 min (bands at 320 k-points) on 16 vCPUs, summing to 19 min.", "BoltzTraP2, band interpolation and Boltzmann transport (16 atoms, 10 bands, 571 irreducible k-points): 16 s on 4 vCPUs (Intel Xeon).", "Together these used 5.0 vCPU-hours."]}}